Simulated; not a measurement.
{"formula": "Ti4MnPd3", "space_group": "P4/mmm", "property": "magnetic ordering temperature, exchange couplings and magnons", "method": {"name": "r²SCAN linear response, with a classical Monte Carlo", "program": "The DFT code and UppASD 6.0.2"}, "notes": ["The spins are turned slightly, with all the electrons free to relax, and the energy is mapped on E = −Σ J e·e over pairs of unit vectors, so a positive J favours parallel spins.", "The Curie–Weiss temperature is much rougher than an ordering temperature, and can have the wrong sign where couplings compete.", "A coupling's neighbours are the number of such pairs that an atom of its first site has, on average.", "An element's sites are numbered as they come in the structure.", "The remaining notes are on the crystal's structure and ground state.", "r²SCAN can give a metal moments that are too large, or that the real one lacks, and can choose the wrong order."], "caution": "Some of these results are doubtful; see the notes after them.", "structure": {"cell": {"a": 2.933, "c": 13.895}, "sites": [["Ti", "2g", 0, 0, 0.1037], ["Ti", "2g", 0, 0, 0.367], ["Mn", "1c", 0.5, 0.5, 0], ["Pd", "1d", 0.5, 0.5, 0.5], ["Pd", "2h", 0.5, 0.5, 0.2309]], "relaxed_in": "r²SCAN", "starting_structure": "a calculated one from the Alexandria database"}, "values": {"neel_temperature_K": 161, "mean_field_temperature_K": 442, "curie_weiss_temperature_K": 435, "model_keeps_the_order": true, "magnon_bandwidth_meV": 528, "mean_spins_with_what_they_induce_μB": {"Ti2": 1.19}, "chief_couplings": [{"pair": "Ti2–Ti2", "distance_Å": 2.93, "neighbours": 4, "spins": "parallel", "J_meV": 38.0}, {"pair": "Ti2–Ti2", "distance_Å": 3.7, "neighbours": 1, "spins": "parallel", "J_meV": -3.1}, {"pair": "Ti2–Ti2", "distance_Å": 4.15, "neighbours": 4, "spins": "parallel", "J_meV": -6.0}, {"pair": "Ti2–Ti2", "distance_Å": 4.72, "neighbours": 4, "spins": "parallel", "J_meV": 3.3}, {"pair": "Ti2–Ti2", "distance_Å": 5.56, "neighbours": 4, "spins": "parallel", "J_meV": 1.9}, {"pair": "Ti2–Ti2", "distance_Å": 5.87, "neighbours": 4, "spins": "parallel", "J_meV": -6.6}, {"pair": "Ti2–Ti2", "distance_Å": 15.37, "neighbours": 16, "spins": "opposed", "J_meV": 0.05}]}, "ground_state": {"method": "r²SCAN", "program": "dft", "energy_above_hull_meV_per_atom": 13, "magnetic_order": "antiferromagnetic", "kind_of_order_is_decided_in_this_method": false}, "notes_on_the_results": {"notes": ["In this calculation it is a metal. The moment on Pd1 (0.17 μB) counts as induced, and not as a spin. Induced moments are by Hirshfeld's partitioning.", "All of one atom's couplings add up to: Ti2 +114 meV. In such a sum each counts as positive where it favours this order. The model fades them out between 12 and 24 Å, and each sum is of the faded ones, though the chief couplings are given whole. In the model, parallel spins lie 0.89 meV per spin above this order, with the structure held.", "In the model this order is stable against every small turn, so no spiral, canting or other order lies lower. But the DFT code, with all the couplings that its k-mesh gives and none faded out, warned that the order is unstable. So it is doubtful that the order holds, though the model keeps it.", "Moments this small change their size as they turn, which the model leaves out, so the temperatures may be wrong by a factor of two or more. Couplings that oppose this order cancel 41% of those that favour it. The Monte Carlo's figure is sensitive to errors in that share.", "The magnons are from linear spin-wave theory without anisotropy, and long waves travel at 3.1 km/s in the fastest direction. The long waves' speed in the slowest direction couldn't be settled. But the long waves depend too much on distant couplings for that to be given as a value. The higher magnons would be broadened by the electrons' spin flips. The model holds these small moments at a fixed size, so its magnons may be far off.", "The response is on a k-mesh of 450 points, with a smearing of 0.1 eV.", "A metal's distant couplings converge slowly. In our test on 142 metals of up to 16 atoms, by the force theorem, a k-mesh 1.5 times as fine, with the couplings faded out by 36 Å, changed the mean-field temperature by a median 1%. It changed those stiffnesses and magnon speeds that we would give as values by a median 3%, and one in ten by over 14%, and it reversed the order's stability against small turns in 9 of the metals.", "The remaining notes are on the crystal's structure and ground state.", "The magnetic order is undecided, since the lowest states are too close to rank with confidence."]}, "run_times": {"this_property": ["r²SCAN single point (16 atoms, 81 k-points, spin-polarised, light settings): 11 s on 4 vCPUs (AMD EPYC).", "r²SCAN single point with exchange couplings (16 atoms, 450 k-points, spin-polarised): 34 min on 16 vCPUs (Intel Xeon).", "UppASD, classical Heisenberg Monte Carlo temperature scan with the model's ground state and spin waves (4 spins and 1,946 couplings per cell, supercells of some thousands of spins): 9.7 min on 2 vCPUs (AMD EPYC).", "Together these used 9.5 vCPU-hours."]}}